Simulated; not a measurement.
{"formula": "Cu3Al", "space_group": "Pm-3n", "property": "orbital make-up of the electronic states", "method": {"name": "r²SCAN, with Löwdin's projections of the states", "program": "our DFT code", "known_error": "In our tests on 61 crystals, our DFT code and VASP agreed within 0.05 eV on a centre and 1 point on a share nine times in ten, but another choice of orbitals often changes a share by 10 to 60% of itself, and typically moves a centre by 0.1 eV, or by 0.3 for an early metal's d and 0.7 for a metal's p."}, "notes": ["Our DFT code projects the states on free atoms' orbitals, made orthogonal by Löwdin's method, and our own script averages over energy, so counts and shares are approximate.", "A shell's centre is the mean energy of the middle 80% of its filled states, over all its element's atoms, and its marks are the means around their 10% and 90% points. Its count includes its share of the bonds, so a formally empty shell has one too.", "Energies are from the Fermi level, and states are counted down to −12 eV, or −17 for Al 3p. A shell may have gaps between its marks, so its centre is a mean and needn't be a level. Weight in a distant band can pull a mark far out, and the centre too.", "Densities of states are of both spins, and are converged to about 5%, except beside narrow peaks and in dips. Those at the Fermi level are averaged over about 0.1 eV, so beside a steep edge they take in its tail.", "The rest of the states lies in shells that aren't named, such as most elements' outer s, or in no orbital, as between the atoms. Most metals' empty p shells aren't projected on, so their neighbours' counts and shares take in part of that weight."], "values": {"filled_shells": {"Cu 3d": {"electrons_per_atom": 9.7, "centre_eV": -3.25, "lower_mark_eV": -4.6, "upper_mark_eV": -2.1}, "Al 3p": {"electrons_per_atom": 2.7, "centre_eV": -3.79, "lower_mark_eV": -7.2, "upper_mark_eV": -0.5}}, "states_at_the_fermi_level_per_eV_per_atom": 0.29, "mean_states_per_eV_per_atom_in_ranges_from_the_fermi_level": {"−1.5 to 0 eV": 0.4, "−0.3 to 0 eV": 0.35, "0 to 0.3 eV": 0.18, "0 to 1.5 eV": 0.15}, "shares_at_the_fermi_level_percent": {"Al 3p": 38, "Cu 3d": 23, "the rest": 39}, "states_at_the_fermi_level_per_eV_per_atom_of_its_element": {"Cu 3d": 0.086, "Al 3p": 0.44}}, "structure": {"cell": {"a": 4.608}, "sites": [["Cu", "6c", 0.25, 0, 0.5], ["Al", "2a", 0, 0, 0]], "relaxed_in": "r²SCAN", "starting_structure": "a calculated one from the Alexandria database"}, "ground_state": {"method": "r²SCAN", "program": "our DFT code", "energy_above_hull_meV_per_atom": 51, "magnetic_order": "none"}, "notes_on_the_results": {"notes": ["Within 1.5 eV of the Fermi level the density of states, per eV and atom and averaged over about 0.1 eV, is highest (0.44) at −0.60 eV. Within 1.5 eV of the Fermi level it is lowest (0.099) at +0.50 eV.", "The remaining notes are on the crystal's structure and ground state.", "The crystal lies 51 meV per atom above another structure of this formula, one from the Materials Project in space group Pmmn."]}, "run_times": {"this_property": ["Our DFT code, r²SCAN single point with density of states (8 atoms, 8×8×8 k-mesh, 14×14×14 k-mesh for the density of states): 20 s on 4 vCPUs (AMD EPYC)."]}}